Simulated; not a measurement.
{"formula": "BaCa2O3", "space_group": "P-3m1", "property": "orbital make-up of the electronic states", "method": {"name": "r²SCAN, with Löwdin's projections of the states", "program": "our DFT code", "known_error": "In our tests on 61 crystals, our DFT code and VASP agreed within 0.05 eV on a centre and 1 point on a share nine times in ten, but another choice of orbitals often changes a share by 10 to 60% of itself, and typically moves a centre by 0.1 eV, or by 0.3 for an early metal's d and 0.7 for a metal's p."}, "notes": ["Our DFT code projects the states on free atoms' orbitals, made orthogonal by Löwdin's method, and our own script averages over energy, so counts and shares are approximate.", "A shell's centre is the mean energy of the middle 80% of its filled states, over all its element's atoms, and its marks are the means around their 10% and 90% points. Its count includes its share of the bonds, so a formally empty shell has one too.", "What a shell has below the lowest energy that is counted, as in the 2s bands of N, O and F, is left out, so its count can be short.", "Energies are from the valence-band top, and states are counted down to −12 eV, or −17 for Ba 5p. A shell may have gaps between its marks, so its centre is a mean and needn't be a level. Weight in a distant band can pull a mark far out, and the centre too.", "The shares of the highest filled and the lowest empty state are means over any states that are degenerate with them. Those within 0.3 eV can differ, since a flatter band nearby can outweigh that state.", "The rest of the states lies in shells that aren't named, such as most elements' outer s, or in no orbital, as between the atoms. Most metals' empty p shells aren't projected on, so their neighbours' counts and shares take in part of that weight.", "The empty d shells of Ba and Ca are projected on for the shares, and not for the counts.", "The d shells of Ba and Ca are wide enough to take in part of the neighbours' states, so their weight in the filled states can be too high.", "These states are calculated without spin–orbit coupling, which would split Ba 5p.", "The remaining notes are on the crystal's structure and ground state.", "The gap in r²SCAN is typically 20 to 30% too narrow, by our tests."], "values": {"filled_shells": {"Ba 5p": {"electrons_per_atom": 5.9, "centre_eV": -10.88, "lower_mark_eV": -12.0, "upper_mark_eV": -9.7}, "O 2p": {"electrons_per_atom": 5.4, "centre_eV": -0.93, "lower_mark_eV": -1.8, "upper_mark_eV": -0.3}}, "shares_within_0.3_eV_of_the_valence_band_top_percent": {"O 2p": 91, "Ca 3d": 3, "Ba 5d": 2, "the rest": 4}, "shares_within_0.3_eV_of_the_conduction_band_bottom_percent": {"Ba 5d": 72, "Ca 3d": 19, "O 2p": 7, "the rest": 2}, "shares_of_the_highest_filled_state_percent": {"O 2p": 96, "the rest": 4}, "shares_of_the_lowest_empty_state_percent": {"Ba 5d": 70, "Ca 3d": 23, "O 2p": 5, "the rest": 2}}, "structure": {"cell": {"a": 3.546, "c": 8.839}, "sites": [["Ba", "1a", 0, 0, 0], ["Ca", "2d", "1/3", "2/3", 0.3474], ["O", "1b", 0, 0, 0.5], ["O", "2d", "1/3", "2/3", 0.8047]], "relaxed_in": "r²SCAN", "starting_structure": "a calculated one from the Open Quantum Materials Database"}, "ground_state": {"method": "r²SCAN", "program": "our DFT code", "energy_above_hull_meV_per_atom": 88, "magnetic_order": "none"}, "notes_on_the_results": {"notes": ["The highest energy at which Ba 5p holds most of the states is −10.08 eV, and the next band begins 7.75 eV above that."]}, "run_times": {"this_property": ["Our DFT code, r²SCAN single point with density of states, 2 runs (6 atoms, 192 k-points, 2,268-point k-mesh for the density of states): 14 to 15 s each on 4 vCPUs (AMD EPYC).", "Of these, the runs added for the analysis of the shells (methods run: r²SCAN) used 60 vCPU-seconds.", "Of these, the runs added for the analysis of the band edges (methods run: r²SCAN) used 56 vCPU-seconds.", "A calculation may also rest on runs that weren't added for it."]}}